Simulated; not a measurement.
{"formula": "NiPd3Si4", "space_group": "P2_1/m", "property": "dilute substitutional solute", "of": {"solute": "Ta"}, "method": {"name": "r²SCAN supercell, relaxed in a fixed cell and corrected for its strain", "program": "dft", "known_error": "In pure non-magnetic metals, plain r²SCAN missed 22 measured heats of solution by 0.13 eV on average and up to 0.5, 32 changes of volume by 0.6 Å³ and up to 3.8, with transition metals' the worst, and 18 bindings with a vacancy by 0.07 eV and up to 0.2, and all three heats at saturation were 0.3 to 0.7 eV too high; no compound was checked."}, "notes": ["One atom of Ta took the place of one of Pd or Ni or Si in a supercell of 96 atoms that repeats every 10.9 Å, and the atoms were relaxed in the fixed cell. Each of eight unlike sites was calculated.", "No site between the atoms was calculated. Each relaxation kept its starting symmetry, so a lower form with less would have been missed. Zero-point motion and the entropy of vibrations are left out.", "An element's sites are numbered in the order in which the structure lists them."], "values": {"replaces": "Pd", "site": ["Pd", "2e", 0.0065, 0.25, 0.6601], "heat_of_solution_from_its_element_eV": 0.0, "chemical_potential_of_the_replaced_atom_for_that_heat_from_its_element_eV": -1.02, "heat_of_solution_at_saturation_eV": 1.38, "change_of_volume_Å3_per_solute_atom": 4.0}, "structure": {"cell": {"a": 5.471, "b": 3.431, "c": 12.009, "beta": 90.19}, "sites": [["Ni", "2e", 0.0029, 0.25, 0.1501], ["Pd", "2e", 0.0065, 0.25, 0.6601], ["Pd", "2e", 0.501, 0.25, 0.0936], ["Pd", "2e", 0.5048, 0.25, 0.5995], ["Si", "2e", 0.1565, 0.25, 0.9619], ["Si", "2e", 0.1767, 0.25, 0.463], ["Si", "2e", 0.6821, 0.25, 0.2787], ["Si", "2e", 0.6971, 0.25, 0.7975]], "relaxed_in": "r²SCAN", "starting_structure": "an ordered model of a disordered alloy, made by putting other elements into a structure from the Materials Project or the Crystallography Open Database and relaxing it with the learned potential PET-OMat"}, "ground_state": {"method": "r²SCAN", "program": "dft", "energy_above_hull_meV_per_atom": 37, "magnetic_order": "none"}, "notes_on_the_results": {"notes": ["Its heat of solution on Pd1 is 0.00 eV, counted from bcc Ta (space group Im-3m). That is for the growth of the host that favours the solute most, with a chemical potential, counted from the element at 0 K, of −1.02 eV for Pd, in equilibrium with elemental Si and solid NiSi₂ from the Materials Project. It would be 0.19 eV on Ni, 0.30 eV on Pd3, 0.35 eV on Pd2, 1.49 eV on Si1, 1.84 eV on Si4, 2.00 eV on Si2 and 2.32 eV on Si3, in the growth that favours each. At saturation the heat on Pd1 is 1.38 eV, with chemical potentials, counted from the elements at 0 K, of −1.38 eV for Ta and −1.02 eV for Pd, in equilibrium with solid NiSi₂ from the Materials Project, solid Pd₂Si from the Materials Project and solid TaSi₂ from the Materials Project. The higher that is, the less dissolves. The host lies 37 meV per atom above its competing phases, which set the chemical potentials. Its own atoms' are on average that much higher, and one element's may be several times that, which would shift the heats.", "Relaxing moves the nearest atoms: 6 Si by between 0.05 Å inwards and 0.11 Å outwards; 2 Pd by 0.05 Å outwards on average. By the cell's stress and the host's bulk modulus, each atom of Ta would swell the crystal by 4.0 Å³, or 28% of a mean atom's volume. The Ta has next to no moment."]}, "run_times": {"this_property": ["Choice of a supercell: 2 s on 16 vCPUs (AMD EPYC).", "r²SCAN single point, 19 runs: from 22 s (16 atoms, 648 k-points) to 8.2 min (96 atoms, 108 k-points) on 16 vCPUs, summing to 78 min.", "r²SCAN relaxation in a fixed cell, 16 runs (96 atoms, 12 k-points): from 71 s (4 steps) to 2.3 min (7 steps) on 16 vCPUs (AMD EPYC), summing to 28 min.", "Together these used 28 vCPU-hours.", "Its runs, timed or not, include those on the perfect crystal, but not any shared ones behind its elements' energies and its competing phases."]}}